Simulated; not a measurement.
{"formula": "C12H12BiCl3N2", "space_group": "P-1", "property": "band gap under pressure", "method": {"name": "r²SCAN+rVV10, from cells of slightly less and more volume with the shape and atoms relaxed, at 0 K", "program": "dft", "known_error": "In our tests of r²SCAN on nine mostly stiff crystals without moments, the gap's dE/d ln V was on average 1.0 eV from the measured one and its dE/dP 7 meV per GPa, though a soft crystal's error per GPa can be many times that."}, "notes": ["Its molecules, chains or layers are only weakly bound to one another, so the modulus, and any slope per GPa, is rough.", "The slopes leave out spin–orbit coupling, which can change them.", "The remaining notes are on the crystal's structure and ground state.", "Without spin–orbit coupling, the gap in r²SCAN+rVV10 of a compound of Pb, Bi or Po can be far wider than the real one, as it is in PbTe and Bi₂Te₃.", "With spin–orbit coupling a gap in r²SCAN+rVV10 is usually too narrow, so it needn't be nearer the real one than the gap without."], "values": {"gap_slope_with_pressure_meV_per_GPa": -165, "gap_slope_with_log_volume_eV": 1.91, "least_direct_gap_slope_with_log_volume_eV": 1.91, "hydrostatic_bulk_modulus_GPa": 11.6}, "structure": {"cell": {"a": 8.759, "b": 9.207, "c": 10.373, "alpha": 67.97, "beta": 71.17, "gamma": 75.25}, "sites": [["N", "2i", 0.1128, 0.1392, 0.2035], ["N", "2i", 0.2571, 0.2291, 0.7436], ["H", "2i", 0.0384, 0.3182, 0.0334], ["H", "2i", 0.099, 0.4305, 0.6679], ["H", "2i", 0.216, 0.5014, 0.0152], ["H", "2i", 0.199, 0.9749, 0.3743], ["H", "2i", 0.2845, 0.6164, 0.6258], ["H", "2i", 0.2834, 0.5209, 0.3575], ["H", "2i", 0.3868, 0.1384, 0.3657], ["H", "2i", 0.3695, 0.7887, 0.223], ["H", "2i", 0.4173, 0.5516, 0.0974], ["H", "2i", 0.4298, 0.0407, 0.8146], ["H", "2i", 0.4308, 0.3522, 0.406], ["H", "2i", 0.4422, 0.6217, 0.8504], ["C", "2i", 0.1172, 0.284, 0.1054], ["C", "2i", 0.2171, 0.3848, 0.0953], ["C", "2i", 0.2081, 0.0912, 0.2945], ["C", "2i", 0.2171, 0.3868, 0.6925], ["C", "2i", 0.3187, 0.3351, 0.1885], ["C", "2i", 0.3122, 0.1844, 0.2896], ["C", "2i", 0.3218, 0.4897, 0.6683], ["C", "2i", 0.4028, 0.169, 0.7733], ["C", "2i", 0.4089, 0.4653, 0.3233], ["C", "2i", 0.4324, 0.4372, 0.1803], ["C", "2i", 0.4747, 0.4288, 0.6973], ["C", "2i", 0.4862, 0.7357, 0.2481], ["Bi", "2i", 0.0706, 0.0444, 0.7756], ["Cl", "2i", 0.0321, 0.7439, 0.4371], ["Cl", "2i", 0.182, 0.823, 0.0209], ["Cl", "2i", 0.3051, 0.9013, 0.6223]], "relaxed_in": "r²SCAN+rVV10", "starting_structure": "a measured one from the Crystallography Open Database"}, "ground_state": {"method": "r²SCAN+rVV10", "program": "dft", "energy_above_hull_meV_per_atom": 177, "band_gap_eV": 3.51, "band_gap_with_spin_orbit_eV": 3.26, "magnetic_order": "none"}, "notes_on_the_results": {"notes": ["With 2% less and more volume (steps of 0.02 in ln V), and the shape and atoms relaxed, the pressure changes by +0.25 and −0.22 GPa, which is a bulk modulus of 11.6 GPa. Each 1% of volume changes a by 0.22%, b by 0.12% and c by 0.52%, and the angles too.", "The r²SCAN+rVV10 gap changes by −38 meV when squeezed and by +38 meV when stretched, so dE/d ln V is 1.91 eV and dE/dP is −165.2 meV per GPa.", "The gap stays direct, so the least direct gap has nearly the same slope."]}, "run_times": {"this_property": ["r²SCAN+rVV10 relaxation in a fixed cell, 11 runs (60 atoms, 64 k-points): from 29 s (1 step) to 2.6 min (10 steps) on 16 vCPUs (AMD EPYC), summing to 19 min.", "r²SCAN+rVV10 single point with band energies, 3 runs (60 atoms, bands at 64 k-points): from 28 s (18 k-points) to 37 s (12 k-points) on 16 vCPUs (AMD EPYC), summing to 97 s.", "Together these used 5.5 vCPU-hours."]}}